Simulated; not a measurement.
{"formula": "Sc3Ge5", "space_group": "Fdd2", "property": "relaxed structure and formation energy", "method": {"name": "r²SCAN", "program": "dft", "known_error": "On alloys and other crystals with few anions or none in our tests, it missed measured formation enthalpies by 0.05 eV per atom and volumes by 1.5% on average. Its competing phases and elements may have used one too. Put on one zero, their energies agreed within 0.13 meV per atom in nine of ten, but about one magnetic run in fifty ended in another state."}, "notes": ["A learned potential took the relaxation's first steps, and DFT finished it. No distortion of lower symmetry was looked for, except any that an order of spins or orbitals brings, so the crystal may be unstable against one.", "The hull is built from a list of measured and predicted phases of these elements, in the same method. Most of those were relaxed by a learned potential and then loosely by DFT, which in a few left the potential's cell as it was.", "In our tests the cohesive energies of 22 transition metals missed by 0.4 eV per atom on average, and a compound carries its elements' errors in proportion.", "The states at the Fermi level are averaged over about 0.1 eV.", "A label such as Sc1 counts that element's sites, in the structure's order.", "The formation energy is relative to hcp Sc (ferromagnetic in r²SCAN, unlike the real metal; the moments lower it by about 40 meV per atom) and diamond Ge.", "Our list of phases has no other structure of this formula, so none was compared."], "structure": {"cell": {"a": 5.472, "b": 16.42, "c": 13.307}, "sites": [["Sc", "8a", 0, 0, 0], ["Sc", "16b", 0.0088, 0.1689, 0.5071], ["Ge", "8a", 0, 0, 0.4584], ["Ge", "16b", 0.0092, 0.3362, 0.5872], ["Ge", "16b", 0.0614, 0.1856, 0.9017]], "relaxed_in": "r²SCAN", "before_relaxation": {"source": "a guess, made by putting other elements into another crystal's structure, and relaxing or resizing it with learned potentials", "space_group": "Fdd2", "cell": {"a": 5.463, "b": 16.317, "c": 13.337}, "sites": [["Sc", "8a", 0, 0, 0], ["Sc", "16b", 0.0107, 0.1687, 0.5063], ["Ge", "8a", 0, 0, 0.4577], ["Ge", "16b", 0.0072, 0.3365, 0.5858], ["Ge", "16b", 0.0676, 0.1878, 0.8997]]}}, "values": {"formation_energy_eV_per_atom": -0.609, "energy_above_hull_meV_per_atom": 61, "cohesive_energy_eV_per_atom": 4.54, "band_gap_eV": 0.0, "states_at_fermi_level_per_eV_per_atom": 0.34, "unenhanced_sommerfeld_coefficient_mJ_per_K2_per_mol_of_atoms": 0.8, "density_g_per_cm3": 5.53, "volume_Å3_per_atom": 18.68, "magnetic_order": "none", "dimensions_of_bonding": 3, "is_polar": true, "nearest_neighbours_Å": {"Ge–Ge": 2.52, "Sc–Ge": 2.79}, "neighbours": {"Sc1": "10 Ge (8 at 2.79 to 2.95 and 2 at 3.33 Å)", "Sc2": "10 Ge at 2.80 to 3.34 Å", "Ge1": "4 Ge (2 at 2.52 and 2 at 2.97 Å) and 6 Sc (2 at 2.79, 2 at 2.85 and 2 at 3.27 Å)", "Ge2": "3 Ge (2 at 2.52 and 1 at 2.55 Å) and 6 Sc at 2.85 to 3.03 Å", "Ge3": "4 Ge (2 at 2.52 to 2.55 and 2 at 2.95 to 2.97 Å) and 6 Sc (4 at 2.80 to 2.85 and 2 at 3.33 to 3.34 Å)"}, "shortest_distances_of_other_pairs_Å": {"Sc–Sc": 3.75}, "lowest_mixture_of_other_formulas": [{"formula": "ScGe", "space_group": "Cmcm", "share_of_atoms": 0.75, "formation_energy_eV_per_atom": -0.895, "structure_is_from": "the Materials Project"}, {"formula": "Ge", "share_of_atoms": 0.25}], "energy_above_that_mixture_meV_per_atom": 61}, "notes_on_the_results": {"notes": ["The relaxed crystal is itself among the listed phases, one built by analogy with a form of Y₃Ge₅.", "No lower state came from starting with parallel spins."]}, "run_times": {"relaxation_and_ground_state": ["The learned potential PET-MAD, first guess at the structure, which DFT may not use (16 atoms): 14 s on 4 vCPUs (AMD EPYC).", "r²SCAN single point, 2 runs (16 atoms): 33 s (160 k-points, light settings) and 82 s (45 k-points, spin-polarised) on 4 vCPUs (AMD EPYC).", "r²SCAN single point, 3 runs (16 atoms): from 19 s (160 k-points, spin-polarised, light settings) to 26 s (324 k-points) on 16 vCPUs (AMD EPYC), summing to 66 s.", "r²SCAN relaxation (16 atoms, 160 k-points, 6 steps): 26 s on 16 vCPUs (AMD EPYC).", "r²SCAN single point with band energies (16 atoms, 160 k-points, bands at 147 k-points): 32 s on 16 vCPUs (AMD EPYC).", "Together these used 42 vCPU-minutes."]}}